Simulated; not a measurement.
{"material": "amorphous Ge₂₇Sb₂₅S₂₄Se₂₄", "family": "selector and phase-change alloys", "design": {"base": "Ge", "second": "Sb", "second_percent": 25, "third": "S", "third_percent": 24, "fourth": "Se", "fourth_percent": 24}, "nominal_atomic_percent": {"Ge": 27.0, "S": 24.0, "Sb": 25.0, "Se": 24.0}, "method": "One cell of this glass, which learned potentials quenched from the melt and DFT then relaxed. One cell's values scatter about the glass's. The melts were cooled under a load, which was chosen to bring six trial glasses near their measured densities. So fast a quench leaves more disorder than a real glass has, and the composition may really crystallise or unmix. VASP then calculated the cells in r²SCAN+rVV10 at one k-point, without spin. A cell counts as relaxed if no force is over 0.15 eV/Å. A learned potential proposes how the ions follow a strain or a field, and directions in which it slides are pinned. That can leave one cell's modulus a fifth too high. The moduli are Voigt's averages, an upper bound. Neighbours are counted within 0.4 Å of the sum of their covalent radii but not across four-membered rings, and their means are over the atoms. The mean bond length averages each kind of bond's median. The formation energy is from the elements' crystals and molecules, whose runs had their own cutoff and k-meshes, with no correction. The electrons' responses are plain r²SCAN's. The spectrum is of independent electrons on a finer mesh, with the empty bands raised by HSE06's shift. Tauc's line is fitted where α is 100,000 to 400,000 per cm. The index is at 1550 nm, from that spectrum alone. The index leaves out the defects' absorption, below the Tauc gap or under 0.25 eV in r²SCAN. A nearly gapless cell's index can be a fifth from the others'.", "check_against_measurements": {"summary": "Against measurements on chalcogenide films and glasses, this method's mean error, and its root-mean-square error in a change, were: density 3% low and 4% (32 cases, and 1 with no value); Young's modulus 14% low and 20% (32 cases); index 7% high and 11% (18 cases); dielectric constant κ 4% high and 24% (8 cases, and 2 with no value); Tauc gap 22% low and 29% (27 cases). Over amorphous materials of all sorts, they were 1% high and 2% for 50 bond lengths, and 1% high and 13% for 53 coordination numbers. Between like materials the Tauc gap did no better than predicting no change. There were too few cases to judge dielectric constant κ. No formation energy or thermal conductivity was compared.", "properties": {"density": {"bar": "met", "least_change_taken_as_resolved": "10%"}, "Young's modulus": {"bar": "missed, with an error in a change of 20%, against a bar of 13% and 44% for predicting no change", "least_change_taken_as_resolved": "22%"}, "refractive index": {"bar": "missed, with an error in a change of 11%, against a bar of 3.5% and 22% for predicting no change", "least_change_taken_as_resolved": "13%"}, "mean bond length": {"bar": "missed, with an error in a change of 2.7% among films, against a bar of 2% and 22% for predicting no change", "least_change_taken_as_resolved": "4%"}, "mean coordination number": {"bar": "missed, with an error in a change of 13% (15% among films), against a bar of 10% and 69% for predicting no change", "least_change_taken_as_resolved": "17%"}}, "failed": {"Tauc gap, between like materials": "an error in a change of 29%, against a bar of 9% and 24% for predicting no change"}}, "atoms_in_the_cell": {"Ge": 26, "S": 23, "Sb": 24, "Se": 23}, "density_g_per_cm3": 4.478, "youngs_modulus_gpa": 27.544, "mean_coordination": 2.833, "mean_bond_length_angstrom": 2.496, "formation_energy_ev_per_atom": -0.136, "bulk_modulus_gpa": 18.484, "shear_modulus_gpa": 11.003, "failures": [], "structure_from_the_learned_potential": {"cubic_cell_side_angstrom": 13.895, "positions_angstrom": {"Ge": [[9.11, 6.61, 11.994], [10.986, 6.467, 0.934], [7.554, 7.647, 1.316], [3.54, 7.422, 4.982], [2.293, 10.634, 8.463], [2.893, 2.939, 6.1], [13.821, 7.99, 8.69], [11.305, 2.902, 12.664], [3.341, 12.22, 11.816], [12.471, 5.546, 10.643], [10.274, 10.363, 3.261], [12.294, 3.612, 9.011], [12.27, 7.394, 2.871], [5.528, 6.483, 2.199], [2.081, 6.154, 2.037], [3.597, 10.703, 6.309], [13.333, 2.345, 5.969], [9.123, 12.202, 10.639], [2.917, 8.939, 10.195], [5.353, 7.858, 7.985], [9.136, 7.032, 8.55], [9.898, 9.9, 13.809], [7.448, 9.314, 5.015], [5.836, 12.587, 3.883], [11.868, 6.115, 6.184], [5.602, 1.114, 11.302]], "S": [[1.454, 1.006, 5.697], [6.991, 11.538, 10.494], [2.395, 5.681, 4.187], [6.326, 10.545, 3.281], [10.918, 1.951, 9.738], [7.013, 6.566, 7.301], [11.818, 7.561, 9.517], [10.128, 7.542, 6.366], [0.098, 2.385, 8.24], [10.334, 2.102, 2.945], [12.122, 9.189, 4.156], [8.564, 9.316, 8.601], [5.665, 7.181, 4.353], [12.133, 4.523, 0.629], [1.4, 7.301, 10.23], [0.108, 10.179, 8.175], [13.586, 2.958, 12.009], [4.743, 2.037, 4.93], [1.295, 12.441, 3.474], [9.326, 11.002, 5.398], [3.433, 7.02, 7.187], [9.805, 12.686, 8.558], [10.378, 4.695, 11.259]], "Sb": [[5.989, 3.865, 1.88], [0.966, 0.922, 3.247], [12.099, 0.066, 8.683], [1.821, 11.358, 1.325], [3.471, 2.575, 12.015], [5.769, 0.544, 8.691], [10.509, 9.979, 7.327], [0.184, 5.126, 13.059], [13.332, 13.507, 12.062], [1.911, 13.722, 13.54], [12.971, 10.68, 0.859], [6.868, 4.515, 10.029], [12.262, 13.479, 0.86], [3.803, 1.937, 2.617], [9.444, 2.313, 5.293], [8.259, 1.191, 1.972], [6.086, 4.24, 6.241], [9.484, 12.826, 0.462], [7.384, 2.806, 12.234], [7.643, 2.613, 8.051], [5.945, 12.634, 12.463], [3.942, 4.262, 9.729], [13.335, 10.62, 11.893], [5.284, 4.551, 13.122]], "Se": [[9.355, 0.168, 12.056], [10.777, 4.241, 7.178], [8.733, 5.6, 0.548], [10.516, 10.416, 11.413], [11.768, 0.376, 6.118], [1.798, 4.042, 1.117], [4.271, 12.899, 5.674], [2.538, 9.503, 4.543], [5.049, 7.88, 10.338], [7.959, 13.77, 4.218], [0.193, 6.646, 6.767], [7.552, 9.126, 13.379], [2.581, 9.977, 12.318], [5.692, 10.099, 7.256], [3.591, 2.028, 8.37], [2.518, 12.715, 9.566], [8.008, 4.403, 4.531], [3.735, 7.576, 1.114], [11.269, 7.712, 12.861], [8.992, 8.108, 3.172], [4.952, 13.583, 1.884], [0.361, 7.731, 1.561], [12.242, 5.319, 4.003]]}}, "structure_relaxed_by_dft": {"cubic_cell_side_angstrom": 13.978, "positions_angstrom": {"Ge": [[9.65, 7.066, 11.995], [11.164, 6.668, 0.913], [7.603, 7.97, 1.328], [3.593, 7.332, 5.053], [2.404, 10.515, 8.664], [2.915, 2.75, 6.019], [13.946, 7.997, 8.866], [11.339, 3.07, 12.773], [3.393, 12.179, 12.03], [12.639, 5.58, 10.706], [10.234, 10.391, 3.259], [12.279, 3.706, 9.03], [12.404, 7.475, 2.914], [5.747, 6.531, 2.207], [2.142, 6.166, 2.121], [3.585, 10.606, 6.474], [13.32, 2.336, 5.985], [9.166, 12.217, 10.659], [3.034, 8.853, 10.393], [5.416, 7.685, 8.026], [9.409, 7.144, 8.532], [9.744, 10.334, 0.065], [7.494, 9.26, 5.118], [6.041, 12.537, 4.206], [11.953, 6.185, 6.276], [5.712, 1.127, 11.368]], "S": [[1.326, 0.895, 5.774], [7.019, 11.602, 10.594], [2.404, 5.618, 4.258], [6.294, 10.377, 3.497], [10.927, 2.05, 9.833], [7.107, 6.395, 7.372], [11.9, 7.628, 9.65], [10.335, 7.73, 6.4], [13.96, 2.361, 8.298], [9.676, 2.846, 1.637], [12.186, 9.303, 4.126], [8.712, 9.392, 8.654], [5.726, 7.082, 4.443], [12.175, 4.603, 0.737], [1.417, 7.273, 10.431], [0.178, 10.159, 8.376], [13.675, 3.025, 12.196], [4.642, 1.708, 4.845], [1.095, 12.238, 3.563], [9.283, 11.173, 5.373], [3.501, 6.846, 7.251], [9.818, 12.78, 8.583], [10.495, 4.897, 11.337]], "Sb": [[5.535, 3.854, 2.076], [0.925, 0.657, 3.332], [12.191, 0.215, 8.734], [1.687, 11.33, 1.345], [3.582, 2.691, 12.035], [5.857, 0.48, 8.696], [10.522, 10.351, 7.353], [0.184, 5.173, 13.293], [13.235, 13.739, 12.275], [1.831, 13.714, 13.661], [12.869, 10.808, 0.874], [7.078, 4.412, 9.974], [12.168, 13.594, 0.981], [3.736, 1.337, 2.536], [9.903, 2.718, 4.099], [7.555, 1.603, 1.626], [6.312, 4.166, 6.157], [9.32, 13.057, 0.422], [7.565, 2.803, 12.29], [7.835, 2.478, 7.992], [6.021, 12.739, 12.621], [4.13, 4.211, 9.673], [13.156, 10.864, 11.996], [5.446, 4.505, 13.288]], "Se": [[9.508, 0.127, 12.02], [10.824, 4.316, 7.191], [8.902, 6.057, 0.326], [10.487, 10.405, 11.579], [11.629, 0.494, 6.243], [1.788, 4.059, 1.16], [4.055, 12.766, 5.869], [2.565, 9.407, 4.676], [5.144, 7.706, 10.396], [8.169, 0.774, 4.069], [0.195, 6.553, 6.991], [7.399, 9.597, 13.621], [2.976, 9.855, 12.551], [5.724, 9.942, 7.315], [3.688, 1.931, 8.381], [2.669, 12.623, 9.758], [8.184, 4.712, 4.466], [3.828, 7.53, 1.177], [11.871, 7.786, 12.976], [9.07, 8.146, 3.211], [4.823, 13.055, 2.0], [0.481, 7.841, 1.692], [12.4, 5.41, 4.078]]}}, "run_times": ["melt and quench on a learned NEP in LAMMPS, and an anneal on PET-MAD-S 1.6, 6 runs (96 to 104 atoms): 989 to 1,549 s each on 4 vCPUs (AMD EPYC).", "r²SCAN+rVV10 relaxation in VASP, 6 runs (96 to 104 atoms): 461 to 2,947 s each on 16 vCPUs (AMD EPYC, Intel Xeon).", "r²SCAN response to a field in VASP, 4 runs (96 to 104 atoms): 1,153 to 3,457 s each on 16 vCPUs (AMD EPYC, Intel Xeon).", "r²SCAN+rVV10 force constants in VASP, 4 runs (96 to 104 atoms): 449 to 819 s each on 16 vCPUs (AMD EPYC, Intel Xeon).", "r²SCAN+rVV10 elastic constants in VASP, 6 runs (96 to 104 atoms): 638 to 1,421 s each on 16 vCPUs (AMD EPYC, Intel Xeon).", "HSE06 levels in VASP, 4 runs (96 to 104 atoms): 177 to 248 s each on 16 vCPUs (AMD EPYC, Intel Xeon).", "r²SCAN optical spectrum in VASP, 4 runs (96 to 104 atoms): 375 to 641 s each on 16 vCPUs (AMD EPYC, Intel Xeon)."]}